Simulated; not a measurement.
{"formula": "Tl2PtU3O12", "space_group": "R-3m", "property": "spin–orbit splittings at the band edges", "method": {"name": "r²SCAN with spin–orbit coupling", "program": "dft", "known_error": "In our tests on 11 semiconductors with no atom heavier than tellurium, r²SCAN's split-off energies were typically 5% under the measured ones (in Carrier and Wei, arXiv:cond-mat/0403409), while its gaps are usually too narrow, and its spin splittings have had only one test against measurement (Sakano et al., arXiv:1205.3005)."}, "notes": ["The bands, and so the gap, were made self-consistent with spin–orbit coupling, with no atom moved.", "The crystal has an inversion, which with time reversal keeps every level twofold, so no band's spins are split.", "Coordinates of k are in the reciprocal axes of the conventional cell.", "The remaining notes are on the crystal's structure and ground state.", "Where empty 5f levels set the gap, that in r²SCAN can be far narrower than a hybrid functional's, and we haven't tested it against measurement.", "With spin–orbit coupling a gap in r²SCAN is usually too narrow, so it needn't be nearer the real one than the gap without."], "values": {"r²SCAN_gap_without_the_coupling_eV": 1.44, "r²SCAN_gap_with_the_coupling_eV": 1.21, "valence_top_at": "zone-boundary point k = (0, 0, 1.5)", "conduction_bottom_at": "zone-boundary point k = (0, 0, 1.5)", "valence_spin_splitting_meV": 0, "valence_spin_splitting_coefficient_α_eV_Å": 0, "conduction_spin_splitting_meV": 0, "conduction_spin_splitting_coefficient_α_eV_Å": 0}, "structure": {"cell": {"a": 7.902, "c": 17.974}, "sites": [["Tl", "6c", 0, 0, 0.338], ["Pt", "3a", 0, 0, 0], ["U", "9d", 0.5, 0, 0.5], ["O", "18h", 0.1202, 0.8798, 0.9388], ["O", "18h", 0.122, 0.878, 0.1975]], "relaxed_in": "r²SCAN", "starting_structure": "a calculated one from the Alexandria database"}, "ground_state": {"method": "r²SCAN", "program": "dft", "energy_above_hull_meV_per_atom": 65, "magnetic_order": "none"}, "notes_on_the_results": {"notes": ["Without the coupling, the valence edge at the zone-boundary point k = (0, 0, 1.5) has three levels within 532 meV. With it, the second pair of levels there lies 447 meV lower than the first, and the third 713 meV lower. The closest fit to one threefold level has a split-off energy of 338 meV. That doesn't count as a value, since levels so far apart may be unrelated, and fit by chance.", "Without the coupling, the conduction edge isn't a threefold level that lies clear of the other bands, so it gets no split-off energy."]}, "run_times": {"this_property": ["r²SCAN+SOC single point with band energies (18 atoms, 3×3×3 k-mesh, with a search for the band edges over many further k-points): 18 s on 16 vCPUs (Intel Xeon)."]}}